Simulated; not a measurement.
{"step": "CH3CH2I* → CH2CH2I* + H*", "covered_by": "hfac*, 2 in the cell, or 1.3 a nm²", "abbreviations": {"hfac": "hexafluoroacetylacetonate, C5HO2F6"}, "face": "Rh(111)", "about": "Part of a network of reactions for the thermal atomic layer deposition of Rh on itself. The slab was cut from the crystal at rev-vdW-DF2's lattice (a = 3.811 Å), and is 6.6 Å thick, with its lowest 50% of atoms held. In rev-vdW-DF2's tests of this slab with Cl, CO and an adatom, a finer k-mesh than the energies' moved an energy of adsorption by up to 0.01 eV (0.6%), a wider cell (where the site was the same) by 0.04 eV (2.1%), and more held layers by 0.06 eV (3.0%), where the percentages are of those energies' mean size. The clean slab has no moment in rev-vdW-DF2, but r²SCAN+rVV10 has a magnetic state that is 3 meV an atom lower, which isn't used.", "method": "Plane-wave PAW DFT in our DFT code. rev-vdW-DF2 made the structures and vibrations, from starts that learned potentials proposed, and r²SCAN+rVV10, optB88-vdW and RPBE are single points on those structures. optB88-vdW is close kin to rev-vdW-DF2, so their agreement shows little. RPBE has no dispersion, so it binds large fragments too weakly, to the slab and to each other. A star marks what is adsorbed. Energies are electronic, with no zero-point energy unless they say so. PET-MAD ran with D3 dispersion. The slab is Rh100, with its lowest 50 atoms held, in a cell of 1.57 nm² by 25 Å, with a dipole correction. Its k-mesh is 2×2 shifted for structures and 3×3 for energies, which are extrapolated from a Gaussian smearing of 0.2 eV. Each energy had a search for lower electronic states. rev-vdW-DF2's also tested for a magnet, and the other methods have spin only where it found one. In a bond or a structure the slab's atoms are marked (s) and the layer's (l), and z is from the slab's highest atom under the layer alone. Atoms count as bonded within 1.22 times the sum of their covalent radii plus 0.1 Å, and hollows of different stacking aren't told apart. Wavenumbers are with the slab held still, so by the reduced mass the stretch of a bond to one of its atoms is too low, by up to about half where that atom is much the lighter. The layer is held still too, so the stretch of a heavy atom's bond to one of its light atoms can be several times too low. The layer's copies are spectators, and whatever the equation names is added to them. Every structure has that same count, which stay whole on the slab but are arranged anew, and its energy is taken against the layer alone, as its own search arranged it, which needn't be the lowest way. What is added can squeeze the spectators into the rest of a small cell, which can cost more than on a wide face at this coverage. Only a metal atom that is added, bare or in a complex, may bond to spectators, and not if one of its ligands is their like. Any other bond to one counts as another species, and so as another step. Whether such a layer would form, or last at a process's temperature, isn't tested here. Each reactant and product is at its lowest found, in a cell of its own with the whole layer.", "the_layer_alone_in_rev-vdW-DF2": {"copies_by_their_bonds": {"C to 1 Rh (×3); O to 1 Rh; O to 2 Rh": 2}}, "search": "The learned potential PET-MAD began 18 scans and 40 guesses with the bonds half made, tried tops in 112 further arrangements of the spectators, and refined the lowest. DFT tried 4 of its lowest paths, and a lower one may exist. Moves between sites, of the spectators too, are taken to be faster than the step.", "known_errors": ["Against 15 barriers of small molecules on Ru, Rh, Ir and NiAl, derived from measurements (three are those of functionals that match molecular beams, one of them RPBE), the mean absolute error was 0.41 eV (46% of the mean size) in rev-vdW-DF2, 0.50 (55%) in r²SCAN+rVV10, 0.35 (39%) in optB88-vdW and 0.16 (18%) in RPBE. On average rev-vdW-DF2 put the 7 from the gas 0.56 eV (77%) too low, the 5 splittings on the surface 0.29 eV (31%) too low and the 3 recombinations 0.28 eV (22%) too high. In rev-vdW-DF2, 29 differences between them of over 0.2 eV (0.87 on average) were 58% off, and 86% had the right sign. So rev-vdW-DF2 missed our pass mark (0.2 eV and 25%, with differences under 50% off and 85% right in sign). RPBE met it. Trends between faces are barely tested. No measured case had a halogen, a precursor or a large ligand, or was on Mo or a silicide.", "That check is of clean faces. Among spectators only two values were checked, water's binding among O on Ru and CO's barrier to burning among O on Rh (with 0.44 of a layer, against the measured 0.5), and the mean absolute error was 0.18 eV (20% of the mean size) in rev-vdW-DF2, 0.33 (37%) in r²SCAN+rVV10, 0.18 (21%) in optB88-vdW and 0.27 (30%) in RPBE. These are too few for a pass.", "A lower arrangement may exist. A fragment that is no step's reactant has seldom had such a start.", "Of 161 random states and tops on covered faces, a search twice as long from another seed found one lower by over 0.1 eV for 29 (18%), by 1.12 eV at most, and only a higher one for 25. It found one for 1 of the 2 that had none.", "In 14 random cases with no spin in the narrower cells, VASP's r²SCAN+rVV10 gave the saddles' heights over their two ends within 0.008 eV of this program's on average (1.0% of their mean size), and 0.04 eV at worst."], "outcome": "The top is a saddle that was converged on DFT's forces, with a negative curvature along its mode. DFT relaxations from its two sides gave the structures before and after it. Those could stop at 0.05 eV/Å, so either may be a shelf and no true minimum.", "top_above_the_reactants_eV": {"covered": {"rev-vdW-DF2": 0.77, "r²SCAN+rVV10": 0.75, "optB88-vdW": 0.9, "RPBE": 1.02, "range": "0.27 eV, 31% of their mean size (0.15 eV without RPBE)"}, "clean": {"rev-vdW-DF2": 0.19, "r²SCAN+rVV10": 0.21, "optB88-vdW": 0.2, "RPBE": 0.26}}, "top_above_the_free_molecule_eV": {"covered": {"rev-vdW-DF2": -0.83, "r²SCAN+rVV10": -1.07, "optB88-vdW": -0.77, "RPBE": 0.64, "range": "1.71 eV, 207% of their mean size (0.30 eV without RPBE)", "signs": "differ, but only by RPBE's"}, "clean": {"rev-vdW-DF2": -1.15, "r²SCAN+rVV10": -1.36, "optB88-vdW": -1.12, "RPBE": -0.06}}, "top_above_the_products_eV": {"covered": {"rev-vdW-DF2": 0.6, "r²SCAN+rVV10": 0.66, "optB88-vdW": 0.63, "RPBE": 0.63, "range": "0.06 eV, 10% of their mean size (0.06 eV without RPBE)"}}, "reaction_energy_eV": {"covered": {"rev-vdW-DF2": 0.17, "r²SCAN+rVV10": 0.09, "optB88-vdW": 0.27, "RPBE": 0.39, "range": "0.30 eV, 130% of their mean size (0.18 eV without RPBE)", "signs": "agree"}}, "rise_of_the_top_from_the_clean_face_eV": {"rev-vdW-DF2": 0.31, "r²SCAN+rVV10": 0.29, "optB88-vdW": 0.35, "RPBE": 0.69, "range": "0.40 eV, 98% of their mean size (0.06 eV without RPBE)", "signs": "agree"}, "rates": {"about": "By transition-state theory, at kT/h over the highest in free energy of the top and the two sides, with no tunnelling, diffusion or count of equivalent paths. Where two fragments meet, a constant is per site, and is to be multiplied by both coverages. The adsorbate's atoms vibrate harmonically on a rigid slab, with imaginary modes and those under 50 cm⁻¹ raised to that, which understates the entropy of what is loosely bound. They leave out the layer's own vibrations and the entropy of its arrangements.", "°C": [200, 300, 400], "forward": {"rev-vdW-DF2_zero_point_change_to_the_top_eV": -0.16, "rev-vdW-DF2_prefactor_over_the_top_at_300_°C_per_s": "2.8e+12", "log10_rate_constant_per_s": {"rev-vdW-DF2": [5.9, 7.1, 7.9], "r²SCAN+rVV10": [6.2, 7.3, 8.1], "optB88-vdW": [4.5, 6.0, 7.0], "RPBE": [3.2, 4.9, 6.1], "range": [3.0, 2.4, 2.0], "range_without_RPBE": [1.7, 1.3, 1.1]}}, "backward": {"rev-vdW-DF2_zero_point_change_to_the_top_eV": -0.03, "rev-vdW-DF2_prefactor_over_the_top_at_300_°C_per_s": "3.3e+13", "log10_rate_constant_per_s": {"rev-vdW-DF2": [7.4, 8.5, 9.3], "r²SCAN+rVV10": [6.8, 8.0, 8.9], "optB88-vdW": [7.1, 8.3, 9.1], "RPBE": [7.1, 8.3, 9.1], "range": [0.6, 0.5, 0.4], "range_without_RPBE": [0.6, 0.5, 0.4]}}, "from_the_gas": {"about": "Of an ideal gas that is trapped at every collision, and then either leaves or takes this step, on 15 sites a nm². It assumes a free way to where the path begins, which may be a ready hole in the layer, so the real chance may be orders of magnitude lower.", "collisions_per_site_and_s_at_10_Pa": [6500.0, 5900.0, 5400.0], "log10_chance_per_collision_if_the_way_in_is_free": {"rev-vdW-DF2": [0.0, 0.0, 0.0], "r²SCAN+rVV10": [0.0, 0.0, 0.0], "optB88-vdW": [0.0, 0.0, 0.0], "RPBE": [-9.5, -8.4, -7.6], "range": [9.5, 8.4, 7.6], "range_without_RPBE": [0.0, 0.0, 0.0]}}}, "in_rev-vdW-DF2": {"apart": {"CH3CH2I*": "I to 2 Rh", "CH2CH2I*": "C to 1 Rh; I to 3 Rh", "H*": "H to 3 Rh"}, "along_the_path": {"before": {"eV_against_the_top_on_the_structures_mesh": -0.7, "parting_C1–H2_Å": 1.11, "bonded": "I to 3 Rh"}, "top": {"eV_against_the_top_on_the_structures_mesh": 0.0, "parting_C1–H2_Å": 1.57, "bonded": "C to 1 Rh; H to 1 Rh; I to 3 Rh"}, "after": {"eV_against_the_top_on_the_structures_mesh": -1.0, "parting_C1–H2_Å": 3.44, "bonded": "H to 3 Rh; I to 3 Rh"}}, "at_the_top": {"bonds_to_the_slab_Å": {"C1–Rh(s)": [2.29], "H2–Rh(s)": [1.66], "I8–Rh(s)": [2.69, 2.71, 2.75]}, "own_bonds_Å": {"C1–H3": 1.1, "C1–H4": 1.1, "C1–C5": 1.47, "C5–H6": 1.1, "C5–H7": 1.1, "C5–I8": 2.33}, "bader_charge_e": 0.29, "bader_charges_e": {"C1": -0.12, "H2": 0.01, "H3": 0.07, "H4": 0.1, "C5": -0.12, "H6": 0.06, "H7": 0.06, "I8": 0.22}, "work_function_eV": {"the_layer_alone": 5.93, "with_it": 5.37}, "wavenumbers_cm-1": "925i 50 57 83 102 118 251 268 327 461 698 787 939 988 1044 1068 1186 1357 1409 1693 2977 2989 3053 3073", "to_the_nearest_spectators_Å": ["H4–F(l) 2.22", "I8–F(l) 3.95"], "structure_Å": "C1 0.00 0.00 2.20; H2 -1.12 -0.17 1.11; H3 1.09 0.14 2.17; H4 -0.47 0.94 2.51; C5 -0.40 -1.12 3.07; H6 -1.47 -1.21 3.29; H7 0.24 -1.27 3.95; I8 0.02 -3.14 1.99; Rh(s) 0.02 -0.02 -0.10; Rh(s) 1.39 -2.37 -0.20; Rh(s) 0.00 -4.75 -0.25; Rh(s) -1.38 -2.37 -0.21; F(l) -1.72 2.77 2.61; F(l) 3.80 -2.18 2.63"}}, "notes": ["Some of the clean face's values are from a cell of another width.", "Past the top further bonds part, to give C2H4* + H* + I*, so the path doesn't end at the equation's products."], "doubts": ["The barrier to getting through the layer from the gas has no estimate here, and may be what limits this step.", "Some of these results are doubtful; see the notes after them."], "notes_on_the_results": {"doubts": ["In rev-vdW-DF2 2 of 4 starts of CH2CH2I* didn't stay as they were. The lowest of those became C2H4* + I*, 1.52 eV below the given state, which may be short-lived."]}, "run_times": ["a search for a fragment's layers with the learned potential PET-MAD (184 atoms): 4,902 s on 16 vCPUs (AMD EPYC).", "anneals by molecular dynamics, and relaxations with a learned potential, and not DFT (128 atoms): 99 s on one shared H100.", "relaxations with a learned potential, and not DFT (128 atoms): 2 s on one shared H100.", "rev-vdW-DF2 relaxation of a slab in our DFT code, 4 runs (128 atoms): 282 to 428 s each on 16 vCPUs (AMD EPYC).", "rev-vdW-DF2 single point on a slab in our DFT code, with a search for lower electronic states, 4 runs (128 to 136 atoms): 104 to 2,424 s each on 16 vCPUs (AMD EPYC, Intel Xeon).", "a search for a fragment's poses with the learned potential PET-MAD (108 atoms): 525 s on 16 vCPUs (Intel Xeon).", "a search for a step's saddles with the learned potential PET-MAD, 2 runs (108 to 136 atoms): 1,815 to 2,180 s each on 16 vCPUs (AMD EPYC, Intel Xeon).", "a search for a fragment's poses among spectators with the learned potential PET-MAD (136 atoms): 811 s on 16 vCPUs (Intel Xeon).", "rev-vdW-DF2 search for a saddle and its ends in our DFT code, with the learned potential PET-MAD choosing the steps (136 atoms): 5,400 s on 16 vCPUs (AMD EPYC).", "r²SCAN+rVV10 single point on a slab in our DFT code, with a search for lower electronic states, 2 runs (128 to 136 atoms): 735 to 762 s each on 16 vCPUs (Intel Xeon).", "optB88-vdW single point on a slab in our DFT code, with a search for lower electronic states, 2 runs (128 to 136 atoms): 140 to 548 s each on 16 vCPUs (AMD EPYC, Intel Xeon).", "RPBE single point on a slab in our DFT code, with a search for lower electronic states, 2 runs (128 to 136 atoms): 91 to 144 s each on 16 vCPUs (AMD EPYC).", "rev-vdW-DF2 force constants of an adsorbate by finite differences in our DFT code, 2 runs (136 atoms): 912 to 1,017 s each on 16 vCPUs (AMD EPYC)."]}